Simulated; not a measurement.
{"formula": "Sc2CBr2", "space_group": "R-3m", "property": "relaxed structure and formation energy", "method": {"name": "r²SCAN+rVV10", "program": "dft", "known_error": "On layered crystals in our tests, it missed measured formation enthalpies by 0.08 eV per atom and volumes by 1.9% on average. Its competing phases and elements may have used any of our builds. Put on one zero, their energies agreed within 0.13 meV per atom in nine of ten, but about one magnetic run in fifty ended in another state."}, "notes": ["A learned potential took the relaxation's first steps, and DFT finished it. No distortion of lower symmetry was looked for, except any that an order of spins or orbitals brings, so the crystal may be unstable against one.", "The hull is built from a list of measured and predicted phases of these elements, in the same method. Most of those were relaxed by a learned potential and then loosely by DFT, which in a few left the potential's cell as it was.", "In our tests the cohesive energies of 22 transition metals missed by 0.4 eV per atom on average, and a compound carries its elements' errors in proportion.", "The formation energy is relative to hcp Sc (ferromagnetic in r²SCAN+rVV10, unlike the real metal; the moments lower that metal by about 40 meV per Sc atom), graphite and solid Br₂."], "caution": "Some of these results are doubtful; see the notes after them.", "structure": {"cell": {"a": 3.504, "c": 28.023}, "sites": [["Sc", "6c", 0, 0, 0.3765], ["C", "3a", 0, 0, 0], ["Br", "6c", 0, 0, 0.225]], "relaxed_in": "r²SCAN+rVV10", "before_relaxation": {"source": "a calculated one, made by putting other elements into a structure from the Materials Project or the Crystallography Open Database and relaxing it with the learned potential PET-OMat", "space_group": "R-3m", "cell": {"a": 3.524, "c": 30.307}, "sites": [["Sc", "6c", 0, 0, 0.3734], ["C", "3a", 0, 0, 0], ["Br", "6c", 0, 0, 0.2326]]}}, "values": {"formation_energy_eV_per_atom": -1.527, "energy_above_hull_meV_per_atom": 0, "cohesive_energy_eV_per_atom": 5.35, "band_gap_eV": 0.98, "gap_is_direct": false, "least_direct_gap_eV": 1.42, "density_g_per_cm3": 4.38, "volume_Å3_per_atom": 19.86, "magnetic_order": "none", "dimensions_of_bonding": 2, "is_polar": false, "nearest_neighbours_Å": {"Sc–C": 2.36, "Sc–Br": 2.72}, "neighbours": {"Sc": "3 C at 2.36 Å, 3 Br at 2.72 Å and 3 Sc at 3.16 Å [ScC₃Br₃ octahedron, angles 80 to 96°]", "C": "6 Sc at 2.36 Å", "Br": "3 Sc at 2.72 Å"}, "lowest_mixture_of_other_formulas": [{"formula": "Sc4C2Br3", "space_group": "Pnma", "share_of_atoms": 0.568, "formation_energy_eV_per_atom": -1.399, "structure_is_by_analogy": true}, {"formula": "Sc7C2Br10", "space_group": "C2/m", "share_of_atoms": 0.4, "formation_energy_eV_per_atom": -1.688, "structure_is_by_analogy": true}, {"formula": "C", "share_of_atoms": 0.032}], "energy_above_that_mixture_meV_per_atom": -56}, "notes_on_the_results": {"notes": ["Through its 3 C and 3 Br, Sc shares edges with 9 Sc, and corners with 3 Sc (Sc–C–Sc 180°).", "The strongest bonds, judged by their lengths, form layers, and the shortest contact between those is Br–Br at 3.84 Å.", "Another structure of this formula, one built by analogy with a form of Sc₂CCl₂, in space group P-3m1, is level with the crystal, and has nearly the same volume.", "The relaxed crystal is itself among the listed phases, one built by analogy with a form of Lu₂CCl₂.", "No moments survive from a start with parallel spins.", "The band gap is indirect, from Γ to the zone-boundary point k = (0.5, 0, 0.5). The least direct gap lies at the zone-boundary point k = (0.5, 0, 0.5). Here k is in the reciprocal axes of the conventional cell.", "At its size, the gap in r²SCAN+rVV10 is typically 20 to 40% too narrow, by our tests, and can be under half the real one."]}, "run_times": {"relaxation_and_ground_state": ["The learned potential PET-MAD, first guess at the structure, which DFT may not use (5 atoms): 16 s on 4 vCPUs (Intel Xeon).", "r²SCAN+rVV10 single point (5 atoms, 100 k-points, spin-polarised): 4 s on 4 vCPUs (Intel Xeon 6975P-C).", "r²SCAN+rVV10 relaxation, 2 runs (5 atoms): 5 s (100 k-points, 6 steps) and 6 s (432 k-points, 3 steps) on 4 vCPUs.", "r²SCAN+rVV10 single point with band energies, 2 runs (5 atoms, 338 k-points): 7 s (bands at 145 k-points) and 10 s (bands at 34 k-points) on 4 vCPUs (Intel Xeon).", "Together these used 3.2 vCPU-minutes."]}}